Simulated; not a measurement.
{"formula": "Hf3TiO8", "space_group": "I-42m", "property": "pair of antisites", "of": {"defect": "Hf and Ti on each other's sites", "charge": 0}, "method": {"name": "r²SCAN supercell, relaxed in a fixed cell", "program": "dft", "known_error": "It wasn't checked against measurement; in seven tests a larger cell changed it by up to 0.34 eV, and may change it by more where the two atoms aren't neighbours or leave their sites."}, "notes": ["Two nearby atoms of unlike elements, from among Hf and Ti, were exchanged in a supercell of 96 atoms that repeats every 10.0 Å, and all atoms were relaxed in the fixed cell.", "Only the neutral defect was calculated, though in a crystal with a gap a charged one may cost less.", "An element's sites are numbered in the order in which the structure lists them.", "The values leave out spin–orbit coupling.", "The remaining notes are on the crystal's structure and ground state.", "In a wide-gap oxide of Ti, V, Nb, Ta, Mo or W, the gap in r²SCAN is typically 0 to 15% below the measured edge of absorption, by our tests."], "values": {"energy_to_exchange_two_nearby_atoms_eV": 0.37}, "structure": {"cell": {"a": 5.012, "c": 10.408}, "sites": [["Hf", "2a", 0, 0, 0], ["Hf", "4d", 0, 0.5, 0.25], ["Ti", "2b", 0, 0, 0.5], ["O", "8i", 0.208, 0.208, 0.1572], ["O", "8i", 0.2238, 0.2238, 0.4084]], "relaxed_in": "r²SCAN", "starting_structure": "an ordered model of a disordered alloy, made by putting other elements into a structure from the Materials Project or the Crystallography Open Database and relaxing it with the learned potential PET-OMat"}, "ground_state": {"method": "r²SCAN", "program": "dft", "energy_above_hull_meV_per_atom": 35, "magnetic_order": "none"}, "notes_on_the_results": {"notes": ["The cheapest pair is Hf2–Ti (3.61 Å), whose exchange takes 0.37 eV.", "The mean distance to the atoms that were nearest to each site goes from 2.04 to 1.87 Å with Ti on Hf2's site (4 O) and from 1.85 to 2.00 Å with Hf on Ti's site (4 O). The distances that shorten by 0.4 Å or more, to under 3.6 Å, are 1 O–Ti from 2.64 to 2.23 Å and 1 O–O from 3.59 to 3.09 Å.", "The crystal's gap in r²SCAN is 3.88 eV, and the swap leaves no level deep in it, and no free electrons or holes. Its empty levels lie down to about 0.2 eV under the conduction band.", "The swap is set against the supercell relaxed without it, which lies 0.10 eV under the undistorted crystal. A learned potential (PET-OMat) gave DFT its first guesses, and found no other low minimum by pushing the atoms around this pair, leaving aside any in which it goes back. Also relaxed: Hf1–Ti (3.54 Å), 1.09 eV higher."]}, "run_times": {"this_property": ["The learned potential PET-OMat, relaxations of a supercell with an antisite pair (96 atoms, 2 defect positions): 63 s on 16 vCPUs (Intel Xeon).", "r²SCAN relaxation in a fixed cell, 3 runs (96 atoms, 9 k-points): from 91 s (6 steps) to 2.1 min (8 steps) on 16 vCPUs (AMD EPYC), summing to 5.3 min.", "r²SCAN single point, 6 runs (96 atoms): from 72 s to 1.7 min (both of those: 9 k-points, spin-polarised) on 16 vCPUs (AMD EPYC), summing to 8.4 min.", "r²SCAN single point, 2 runs (12 atoms): 10 s (72 k-points) and 13 s (128 k-points) on 4 vCPUs (AMD EPYC).", "Together these used 4.0 vCPU-hours.", "Its runs, timed or not, include those on the perfect crystal."]}}